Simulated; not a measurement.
{"formula": "CaLaAuSi3", "space_group": "Fmmm", "property": "relaxed structure and formation energy", "method": {"name": "r²SCAN", "program": "our DFT code", "known_error": "On alloys and other crystals with few anions or none in our tests, it missed measured formation enthalpies by 0.05 eV per atom and volumes by 1.5% on average. Its competing phases and elements may have used one too. Put on one zero, their energies agreed within 0.13 meV per atom in nine of ten, but about one magnetic run in fifty ended in another state."}, "notes": ["A learned potential took the relaxation's first steps, and DFT finished it. No distortion of lower symmetry was looked for, except any that an order of spins or orbitals brings, so the crystal may be unstable against one.", "The values with spin–orbit coupling rest on a further run, with no atom moved. All the others leave it out. In our tests on six compounds, our DFT code and VASP differed by 0.01 eV per atom on average in the coupling's effect on the formation energy.", "The hull is built from a list of measured and predicted phases of these elements, in the same method. Most of those were relaxed by a learned potential and then loosely by DFT, which in a few left the potential's cell as it was.", "In our tests the cohesive energies of 22 transition metals missed by 0.4 eV per atom on average, and a compound carries its elements' errors in proportion.", "The states at the Fermi level are averaged over about 0.1 eV.", "A label such as Si1 counts that element's sites, in the structure's order.", "The formation energy is relative to fcc Ca, double hcp La, fcc Au and diamond Si.", "Our list of phases has no other structure of this formula, so none was compared."], "values": {"formation_energy_eV_per_atom": -0.802, "energy_above_hull_meV_per_atom": 0, "cohesive_energy_eV_per_atom": 4.71, "band_gap_eV": 0.0, "states_at_fermi_level_per_eV_per_atom": 0.38, "unenhanced_sommerfeld_coefficient_mJ_per_K2_per_mol_of_atoms": 0.9, "density_g_per_cm3": 5.83, "volume_Å3_per_atom": 21.86, "magnetic_order": "none", "formation_energy_with_spin_orbit_eV_per_atom": -0.816, "band_gap_with_spin_orbit_eV": 0.0, "states_at_fermi_level_with_spin_orbit_per_eV_per_atom": 0.38, "dimensions_of_bonding": 3, "is_polar": false, "nearest_neighbours_Å": {"Si–Si": 2.35, "Au–Si": 2.4, "La–Si": 3.19, "Ca–Au": 3.24}, "neighbours": {"Ca": "4 Au at 3.24 Å and 8 Si at 3.27 Å", "La": "10 Si (2 at 3.19, 4 at 3.20 and 4 at 3.30 Å) and 2 Au at 3.32 Å", "Au": "3 Si (1 at 2.40 and 2 at 2.44 Å), 4 Ca at 3.24 Å and 2 La at 3.32 Å", "Si1": "2 Si at 2.35 Å, 1 Au at 2.40 Å, 2 La at 3.19 Å and 4 Ca at 3.27 Å", "Si2": "2 Si at 2.35 Å, 1 Au at 2.44 Å, 4 La (2 at 3.20 and 2 at 3.30 Å) and 2 Ca at 3.27 Å"}, "lowest_mixture_of_other_formulas": [{"formula": "Ca2AuSi3", "space_group": "Fmmm", "share_of_atoms": 0.5, "formation_energy_eV_per_atom": -0.688, "structure_is_by_analogy": true}, {"formula": "La2AuSi3", "space_group": "Fmmm", "share_of_atoms": 0.5, "formation_energy_eV_per_atom": -0.906, "structure_is_from": "Alexandria"}], "energy_above_that_mixture_meV_per_atom": -5}, "structure": {"cell": {"a": 8.263, "b": 8.847, "c": 14.355}, "sites": [["Ca", "8f", 0.25, 0.25, 0.25], ["La", "8h", 0, 0.2444, 0], ["Au", "8i", 0, 0, 0.3306], ["Si", "8i", 0, 0, 0.1632], ["Si", "16n", 0.247, 0, 0.082]], "relaxed_in": "r²SCAN", "before_relaxation": {"source": "a calculated one from the Open Quantum Materials Database", "space_group": "Fmmm", "cell": {"a": 8.29, "b": 8.774, "c": 14.441}, "sites": [["Ca", "8f", 0.25, 0.25, 0.25], ["La", "8h", 0, 0.2435, 0], ["Au", "8i", 0, 0, 0.3306], ["Si", "8i", 0, 0, 0.1629], ["Si", "16n", 0.2465, 0, 0.0816]]}}, "notes_on_the_results": {"notes": ["The relaxed crystal is itself among the listed phases, one from OQMD.", "No lower state came from starting with parallel or opposed spins."]}, "run_times": {"relaxation_and_ground_state": ["The learned potential PET-MAD, first guess at the structure, which DFT may not use (12 atoms): 10 s on 4 vCPUs (Intel Xeon).", "Our DFT code, r²SCAN single point, 10 runs: from 13 s (12 atoms, 147 k-points, light settings) to 47 s (24 atoms, 72 k-points, spin-polarised, light settings) on 4 vCPUs, summing to 4.2 min.", "Our DFT code, r²SCAN single point, 2 runs (24 atoms, 72 k-points, spin-polarised, light settings): 15 to 18 s each on 16 vCPUs (AMD EPYC).", "Our DFT code, r²SCAN relaxation (12 atoms, 147 k-points, 5 steps): 29 s on 4 vCPUs (Intel Xeon 6975P-C).", "Our DFT code, r²SCAN single point with band energies (12 atoms, 192 k-points, bands at 160 k-points): 52 s on 4 vCPUs (Intel Xeon 6975P-C).", "Our DFT code, r²SCAN single point with density of states (12 atoms, 75 k-points, 600-point k-mesh for the density of states): 27 s on 4 vCPUs (AMD EPYC).", "Our DFT code, r²SCAN+SOC single point with density of states (12 atoms, 75 k-points, 600-point k-mesh for the density of states): 95 s on 4 vCPUs (AMD EPYC).", "Together these used 40 vCPU-minutes."]}}